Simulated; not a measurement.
{"fragment": "MoO", "formula": "MoO", "covered_by": "Si*, 18 in the cell, or 16.2 a nm²", "face": "Mo(321)", "about": "Part of a network of reactions for the thermal atomic layer deposition of Mo on itself. The slab was cut from the crystal at rev-vdW-DF2's lattice (a = 3.149 Å), and is 8.2 Å thick, with its lowest 45% of atoms held. It has narrow (110) terraces, between close-packed steps. In rev-vdW-DF2's tests of this slab with Cl, CO and an adatom, a finer k-mesh than the energies' moved an energy of adsorption by up to 0.02 eV (0.9%), a wider cell (where the site was the same) by 0.010 eV (0.5%), and more held layers by 0.007 eV (0.4%), where the percentages are of those energies' mean size.", "method": "Plane-wave PAW DFT in our DFT code. rev-vdW-DF2 made the structures and vibrations, from starts that learned potentials proposed, and r²SCAN+rVV10, optB88-vdW and RPBE are single points on those structures. optB88-vdW is close kin to rev-vdW-DF2, so their agreement shows little. RPBE has no dispersion, so it binds large fragments too weakly, to the slab and to each other. A star marks what is adsorbed. Energies are electronic, with no zero-point energy unless they say so. PET-MAD ran with D3 dispersion. The slab is Mo66, with its lowest 30 atoms held, in a cell of 1.11 nm² by 25 Å, with a dipole correction. Its k-mesh is 2×2 shifted for structures and 3×3 for energies, which are extrapolated from a Gaussian smearing of 0.2 eV. Each energy had a search for lower electronic states. rev-vdW-DF2's also tested for a magnet, and the other methods have spin only where it found one. In a bond or a structure the slab's atoms are marked (s) and the layer's (l), and z is from the slab's highest atom under the layer alone. Atoms count as bonded within 1.22 times the sum of their covalent radii plus 0.1 Å, and hollows of different stacking aren't told apart. Wavenumbers are with the slab held still, so by the reduced mass the stretch of a bond to one of its atoms is too low, by up to about half where that atom is much the lighter. The layer is held still too, so the stretch of a heavy atom's bond to one of its light atoms can be several times too low. The layer serves as the surface. Its atoms stay near their places in the lowest arrangement found in which all touch the slab, and none of the slab's moves by over about 1.8 Å. Each energy is taken against that layer alone. Whatever the equation names is added to the whole layer. Whether such a layer would form, or last at a process's temperature, isn't tested here.", "the_layer_alone_in_rev-vdW-DF2": {"copies_by_their_bonds": {"Si to 3 Mo": 5, "Si to 2 Mo": 4, "Si to 6 Mo": 4, "Si to 1 Mo": 2, "Si to 4 Mo": 2, "Si to 5 Mo": 1}, "contacts_of_bonding_length_between_copies": {"Si–Si": 29}}, "known_errors": ["Against 9 binding energies of H, O and small molecules on Ru, Rh and Ir, derived from measurements, the mean absolute error was 0.33 eV (29% of the mean size) in rev-vdW-DF2, 0.49 (43%) in r²SCAN+rVV10, 0.33 (29%) in optB88-vdW and 0.29 (25%) in RPBE. In rev-vdW-DF2, all of them were too strong. RPBE's error is mostly that of NH₃ and two alkanes, which it binds too weakly or not at all. In rev-vdW-DF2, 7 differences between them of over 0.2 eV (0.61 on average) were 25% off, and 100% had the right sign. So rev-vdW-DF2 missed our pass mark (0.2 eV and 25%, with differences under 50% off and 85% right in sign). Trends between faces are barely tested. No measured case had a halogen, a precursor or a large ligand, or was on Mo or a compound.", "In all 26 whole reactions that were checked against tabulated enthalpies (of metal halides, carbonyls and RuO₄), all four methods put the way from the gaseous precursor to the film too far uphill, by a mean 1.6 to 1.9 eV a molecule (47% to 57% of the mean size). Their spread doesn't show this error, and how it's shared among the steps is unknown.", "That check is of clean faces. Among spectators only two values were checked, water's binding among O on Ru and CO's barrier to burning among O on Rh (with 0.44 of a layer, against the measured 0.5), and the mean absolute error was 0.18 eV (20% of the mean size) in rev-vdW-DF2, 0.33 (37%) in r²SCAN+rVV10, 0.18 (21%) in optB88-vdW and 0.27 (30%) in RPBE. These are too few for a pass.", "A lower arrangement may exist. A fragment that is no step's reactant has seldom had such a start.", "Of 161 random states and tops on covered faces, a search twice as long from another seed found one lower by over 0.1 eV for 29 (18%), by 1.12 eV at most, and only a higher one for 25. It found one for 1 of the 2 that had none.", "In 14 random cases with no spin in the narrower cells, VASP's r²SCAN+rVV10 gave the saddles' heights over their two ends within 0.008 eV of this program's on average (1.0% of their mean size), and 0.04 eV at worst."], "search": "The learned potential PET-MAD relaxed 40 starts, and then 16 changes to the lowest. Another learned potential relaxed the lowest again, with more starts. DFT relaxed 5 of the proposed structures.", "reaction": "Mo(solid) + H2O(g) → MoO* + H2(g)", "its_energy_eV": {"covered": {"rev-vdW-DF2": -0.7, "r²SCAN+rVV10": -0.84, "optB88-vdW": -0.87, "RPBE": -0.65, "range": "0.22 eV, 29% of their mean size (0.17 eV without RPBE)", "signs": "agree"}, "clean": {"rev-vdW-DF2": -1.48, "r²SCAN+rVV10": -1.58, "optB88-vdW": -1.58, "RPBE": -1.15}}, "rise_from_the_clean_face_eV": {"rev-vdW-DF2": 0.78, "r²SCAN+rVV10": 0.74, "optB88-vdW": 0.71, "RPBE": 0.5, "range": "0.28 eV, 41% of their mean size (0.07 eV without RPBE)", "signs": "agree"}, "in_rev-vdW-DF2": {"bonded": "Mo to 1 Mo and 6 Si; O to 1 Si", "bonded_on_the_clean_face": "Mo to 6 Mo; O to 2 Mo", "bonds_to_the_slab_Å": {"Mo1–Si(l)": [2.46, 2.48, 2.53, 2.6, 2.6, 2.75], "Mo1–Mo(s)": [3.25], "O2–Si(l)": [1.67]}, "own_bonds_Å": {"Mo1–O2": 1.97}, "bader_charge_e": -0.75, "bader_charges_e": {"Mo1": 0.59, "O2": -1.35}, "work_function_eV": {"the_layer_alone": 4.81, "with_it": 4.79}, "structure_Å": "Mo1 0.00 0.00 2.28; O2 -1.30 -0.41 3.70; Mo(s) 0.60 0.50 -0.87; Si(l) -2.64 -0.61 2.74; Si(l) 0.32 -1.95 0.58; Si(l) -1.60 -0.17 0.40; Si(l) -0.38 2.18 1.20; Si(l) 2.28 -0.70 1.43; Si(l) 1.97 1.66 1.97"}, "run_times": ["a search for a fragment's layers with the learned potential PET-MAD (92 atoms): 1,812 s on 16 vCPUs (AMD EPYC).", "anneals by molecular dynamics, and relaxations with a learned potential, and not DFT (84 atoms): 105 s on one shared H100.", "relaxations with a learned potential, and not DFT, 2 runs (84 to 86 atoms): 1 to 10 s each on one shared H100.", "rev-vdW-DF2 relaxation of a slab in our DFT code, 10 runs (84 to 86 atoms): 107 to 318 s each on 16 vCPUs (AMD EPYC, Intel Xeon).", "rev-vdW-DF2 single point on a slab in our DFT code, with a search for lower electronic states, 3 runs (84 to 86 atoms): 36 to 340 s each on 16 vCPUs (AMD EPYC).", "a search for a fragment's poses with the learned potential PET-MAD (86 atoms): 379 s on 16 vCPUs (AMD EPYC).", "r²SCAN+rVV10 single point on a slab in our DFT code, with a search for lower electronic states, 2 runs (84 to 86 atoms): 276 to 394 s each on 16 vCPUs (AMD EPYC, Intel Xeon).", "optB88-vdW single point on a slab in our DFT code, with a search for lower electronic states, 2 runs (84 to 86 atoms): 64 to 84 s each on 16 vCPUs (AMD EPYC, Intel Xeon).", "RPBE single point on a slab in our DFT code, with a search for lower electronic states, 2 runs (84 to 86 atoms): 59 to 60 s each on 16 vCPUs (AMD EPYC, Intel Xeon).", "rev-vdW-DF2 force constants of an adsorbate by finite differences in our DFT code (86 atoms): 189 s on 16 vCPUs (AMD EPYC)."]}